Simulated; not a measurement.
{"formula": "Tl3LaSb2Se6", "space_group": "C2/m", "property": "electric field gradients and quadrupole couplings", "method": {"name": "r²SCAN+rVV10", "program": "dft", "known_error": "In our tests on 74 crystals, 83 quadrupole couplings of various elements lay typically 10% from the measured ones, and within 25% four times in five, though small ones can be far off."}, "notes": ["The gradients are for atoms at rest. Vzz is the tensor's principal value of largest size. A coupling is the size of eQVzz/h, for the isotope's tabulated quadrupole moment Q (Stone, IAEA, INDC(NDS)-0833, 2021). A site's number counts its element's sites in the structure's order.", "Spin–orbit coupling is left out, which can move the gradients at and beside Tl and Sb. In our tests it moved some heavy elements' by next to nothing, and Bi's in Bi₂Se₃ by over half.", "We haven't compared a gradient at Tl1 and Tl2 with measurement, so the known error doesn't cover it.", "The remaining notes are on the crystal's structure and ground state.", "Without spin–orbit coupling, a narrow gap in r²SCAN+rVV10 of a compound of Sb, Te, Hg or Tl can be too wide as well as too narrow.", "With spin–orbit coupling a gap in r²SCAN+rVV10 is usually too narrow, so it needn't be nearer the real one than the gap without."], "values": {"sites": {"Tl1": {"Vzz_1e21_V_per_m2": -6.55, "asymmetry": 0.13}, "Tl2": {"Vzz_1e21_V_per_m2": -6.01, "asymmetry": 0.1}, "La": {"Vzz_1e21_V_per_m2": 5.01, "asymmetry": 0.4, "isotope": "139La", "quadrupole_coupling_size_MHz": 24.9, "highest_NQR_line_MHz": 5.26}, "Sb": {"Vzz_1e21_V_per_m2": -2.07, "asymmetry": 0.34, "Vzz_axis": "at 54° to its shortest bond (to Se)", "isotope": "121Sb", "quadrupole_coupling_size_MHz": 27.1, "highest_NQR_line_MHz": 7.96}, "Se1": {"Vzz_1e21_V_per_m2": -17.8, "asymmetry": 0.19}, "Se2": {"Vzz_1e21_V_per_m2": -16.8, "asymmetry": 0.11}}}, "structure": {"cell": {"a": 7.359, "b": 12.699, "c": 7.932, "beta": 107.9}, "sites": [["Tl", "2a", 0, 0, 0], ["Tl", "4g", 0, 0.3372, 0], ["La", "2d", 0, 0.5, 0.5], ["Sb", "4h", 0, 0.1662, 0.5], ["Se", "4i", 0.2237, 0, 0.7088], ["Se", "8j", 0.2448, 0.3279, 0.7152]], "relaxed_in": "r²SCAN+rVV10", "starting_structure": "a calculated one from the Alexandria database"}, "ground_state": {"method": "r²SCAN+rVV10", "program": "dft", "energy_above_hull_meV_per_atom": 12, "magnetic_order": "none"}, "notes_on_the_results": {"notes": ["By Löwdin's projections, Sb's p orbital along the axis of Vzz holds 0.80 electrons, and the two across it 0.79 each on average. These counts move charge from anions to cations, so they compare only between sites with like neighbours, and to about 0.03 electron. In our tests an imbalance of under 0.2 electron followed the gradient poorly."]}, "run_times": {"this_property": ["r²SCAN+rVV10 single point with electric field gradients (12 atoms, 5×5×5 k-mesh): 12 s on 16 vCPUs (Intel Xeon).", "r²SCAN+rVV10 single point (12 atoms, 5×5×5 k-mesh): 21 s on 16 vCPUs (Intel Xeon).", "Together these used 8.8 vCPU-minutes."]}}